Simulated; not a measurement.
{"formula": "La2MoO6", "space_group": "C2/c", "property": "refractive index and optical absorption", "method": {"name": "r²SCAN by independent particles, moved to HSE06's gap, without excitons, local fields, phonons or spin–orbit coupling", "program": "dft", "known_error": "In our tests on 54 crystals with direct gaps over 1.2 eV, it missed the refractive index measured below the gap by 3% on average, while Abbe numbers were about a quarter too high, and absorption near the edge was often only half the measured."}, "notes": ["r²SCAN misplaces the f levels of La, so the transitions from or to them are unreliable.", "The onsets share the error of HSE06's gap. In our tests on 25 oxides of early transition metals to which it gave 2 to 4 eV, HSE06 missed the measured gap, mostly an edge of absorption, by 0.4 eV on average, and was usually too wide.", "Coordinates of k are in the reciprocal axes of the conventional cell.", "The remaining notes are on the crystal's structure and ground state.", "The gap in r²SCAN is typically 20 to 30% too narrow, by our tests."], "values": {"refractive_index_at_long_wavelengths": 2.11, "electronic_permittivity": 4.47, "refractive_index_at_589_nm": 2.17, "refractive_index_at_589_nm_by_polarisation": {"along b": 2.13, "at 9° from c": 2.17, "nearly perpendicular to the bc plane": 2.22}, "birefringence_at_long_wavelengths": 0.075, "birefringence_at_589_nm": 0.087, "abbe_number": 25, "onset_of_direct_absorption_at_1_per_μm_eV": 4.09, "onset_above_band_gap_eV": 0.36, "onset_of_direct_absorption_at_10_per_μm_eV": 4.49, "direct_absorption_at_589_nm_per_μm": 0, "efficiency_of_an_ideal_solar_cell_0.5_μm_thick_by_direct_absorption_percent": 0.0}, "structure": {"cell": {"a": 17.03, "b": 11.637, "c": 5.641, "beta": 107.99}, "sites": [["La", "4e", 0, 0.1132, 0.25], ["La", "4e", 0, 0.6324, 0.25], ["La", "8f", 0.1722, 0.1166, 0.8853], ["Mo", "8f", 0.1533, 0.3561, 0.4414], ["O", "8f", 0.0753, 0.2402, 0.5894], ["O", "8f", 0.0823, 0.4619, 0.4818], ["O", "8f", 0.0932, 0.0144, 0.0785], ["O", "8f", 0.1075, 0.2784, 0.1528], ["O", "8f", 0.2262, 0.2987, 0.7243], ["O", "8f", 0.2284, 0.4432, 0.3626]], "relaxed_in": "r²SCAN", "starting_structure": "a guess, made by putting other elements into another crystal's structure, and relaxing or resizing it with learned potentials"}, "ground_state": {"method": "r²SCAN", "program": "dft", "energy_above_hull_meV_per_atom": 0, "magnetic_order": "none"}, "notes_on_the_results": {"notes": ["Every transition is moved up by 0.99 eV, which makes the least direct gap 3.77 eV, as in HSE06. The band gap in HSE06 is 3.73 eV, and without phonons nothing is absorbed between the two.", "The transition across r²SCAN's least direct gap, at the zone-boundary point k = (1, 0, 0), is forbidden or nearly so: its Kane energy 2|p|²/m is under 0.01 eV. The first transition at that point whose mean Kane energy is 1 eV or more lies 1.61 eV higher.", "Direct absorption that is under 1 per μm, but can still matter in a thick piece, begins at the least direct gap of 3.77 eV.", "The polarisations' onsets lie close together: their spread, from where one reaches 1 per μm to where all do, is 0.07 eV.", "Up to 11 eV, the mean ε₂, smoothed, has peaks of 3.6 at 5.3 eV, 4.7 at 7.5 eV and 5.9 at 8.9 eV."]}, "run_times": {"this_property": ["HSE06 single point with band energies (36 atoms, 24 k-points, bands at 5 k-points): 64 s on 32 vCPUs (AMD EPYC).", "r²SCAN single point with independent-particle optics, 2 runs (36 atoms, 36 k-points): 33 s (1 k-point for the optics, 174 empty bands) and 13 min (228 empty bands) on 16 vCPUs (AMD EPYC).", "Together these used 4.1 vCPU-hours."]}}